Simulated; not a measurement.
{"formula": "Sr6SnSi2", "space_group": "Immm", "property": "band gap", "method": {"name": "HSE06, without phonons or spin–orbit coupling", "program": "dft", "known_error": "In our tests HSE06 closed several narrow gaps, of up to 0.3 eV, and an optical one of 0.75 eV. A zero can also be false where the real crystal has a lower symmetry."}, "caution": "The crystal's structure or ground state is in some doubt; see the notes after the results.", "structure": {"cell": {"a": 10.436, "b": 10.825, "c": 11.426}, "sites": [["Sr", "8l", 0, 0.1952, 0.2438], ["Sr", "8m", 0.3186, 0, 0.334], ["Sr", "8n", 0.2791, 0.1783, 0], ["Sn", "2a", 0, 0, 0], ["Sn", "2c", 0.5, 0.5, 0], ["Si", "4g", 0, 0.3304, 0], ["Si", "4j", 0.5, 0, 0.1086]], "relaxed_in": "r²SCAN", "starting_structure": "a calculated one from the Alexandria database"}, "values": {"band_gap_eV": 0.0}, "ground_state": {"method": "r²SCAN", "program": "dft", "energy_above_hull_meV_per_atom": 72, "band_gap_eV": 0.0, "band_gap_with_spin_orbit_eV": 0.0, "magnetic_order": "ferromagnetic", "kind_of_order_is_decided_in_this_method": false}, "notes_on_the_results": {"notes": ["Neither spin has a gap at the Fermi level in HSE06.", "The remaining notes are on the crystal's structure and ground state.", "The magnetic order is undecided, since a rougher run with opposed spins, which are slight within the atomic spheres, ended near or below parallel spins and wasn't followed up. DFT often gives a metal weak moments that the real one lacks, so this one's may not be real."]}, "run_times": {"this_property": ["HSE06 single point with band energies (18 atoms, 3×3×3 k-mesh, bands at 7 k-points, spin-polarised): 56 s on 32 vCPUs (Intel Xeon)."]}}